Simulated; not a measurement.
{"formula": "C11H15N3O7", "space_group": "P-1", "property": "spin–orbit splittings at the band edges", "method": {"name": "r²SCAN with spin–orbit coupling", "program": "dft", "known_error": "In our tests on 11 semiconductors with no atom heavier than tellurium, r²SCAN's split-off energies were typically 5% under the measured ones (in Carrier and Wei, arXiv:cond-mat/0403409), while its gaps are usually too narrow, and its spin splittings have had only one test against measurement (Sakano et al., arXiv:1205.3005)."}, "notes": ["The bands, and so the gap, were made self-consistent with spin–orbit coupling, with no atom moved.", "The crystal has an inversion, which with time reversal keeps every level twofold, so no band's spins are split.", "Coordinates of k are in the reciprocal axes of the conventional cell.", "The remaining notes are on the crystal's structure and ground state.", "In a crystal of molecules, the gap in r²SCAN+rVV10 was typically 35 to 45% narrower than by G₀W₀ in our tests."], "structure": {"cell": {"a": 7.119, "b": 9.856, "c": 10.608, "alpha": 66.45, "beta": 79.69, "gamma": 72.02}, "sites": [["C", "2i", 0.0277, 0.2996, -0.0025], ["C", "2i", 0.1134, 0.851, 0.3356], ["C", "2i", 0.1748, 0.7281, 0.9846], ["C", "2i", 0.1797, 0.578, 0.3778], ["C", "2i", 0.1837, 0.6879, 0.4256], ["C", "2i", 0.2446, 0.423, 0.4581], ["C", "2i", 0.2532, 0.6483, 0.5593], ["C", "2i", 0.3132, 0.3765, 0.587], ["C", "2i", 0.3157, 0.4851, 0.6375], ["C", "2i", 0.4186, 0.8495, 0.8054], ["C", "2i", 0.4306, 0.9639, 0.8631], ["H", "2i", 0.0398, 0.3549, 0.0656], ["H", "2i", 0.0517, 0.3757, 0.8916], ["H", "2i", 0.1448, 0.1927, 0.0179], ["H", "2i", 0.126, 0.6133, 0.2774], ["H", "2i", 0.112, 0.922, 0.8088], ["H", "2i", 0.1821, 0.8979, 0.4743], ["H", "2i", 0.1812, 0.7936, 0.0448], ["H", "2i", 0.2125, 0.761, 0.7758], ["H", "2i", 0.2916, 0.6213, 0.0142], ["H", "2i", 0.3103, 0.0683, 0.8295], ["H", "2i", 0.3641, 0.2559, 0.6481], ["H", "2i", 0.4247, 0.9171, 0.9752], ["H", "2i", 0.4417, 0.8927, 0.6934], ["H", "2i", 0.4294, 0.0055, 0.1743], ["H", "2i", 0.4727, 0.2603, 0.153], ["O", "2i", 0.044, 0.8896, 0.2246], ["O", "2i", 0.1272, 0.9549, 0.3793], ["O", "2i", 0.1726, 0.3533, 0.2939], ["O", "2i", 0.2615, 0.7512, 0.5987], ["O", "2i", 0.2822, 0.1729, 0.4854], ["O", "2i", 0.3674, 0.5155, 0.8323], ["O", "2i", 0.4835, 0.2911, 0.8192], ["N", "2i", 0.2197, 0.8179, 0.8372], ["N", "2i", 0.2335, 0.3086, 0.4092], ["N", "2i", 0.3935, 0.4274, 0.7712]], "relaxed_in": "r²SCAN+rVV10", "starting_structure": "a measured one from the Crystallography Open Database"}, "values": {"r²SCAN_gap_without_the_coupling_eV": 2.38, "r²SCAN_gap_with_the_coupling_eV": 2.38, "valence_top_at": "zone-boundary point k = (0, 0.5, 0.5)", "conduction_bottom_at": "zone-boundary point k = (0.5, 0.5, 0.5)", "valence_spin_splitting_meV": 0, "valence_spin_splitting_coefficient_α_eV_Å": 0, "conduction_spin_splitting_meV": 0, "conduction_spin_splitting_coefficient_α_eV_Å": 0}, "ground_state": {"method": "r²SCAN+rVV10", "program": "dft", "energy_above_hull_meV_per_atom": 352, "magnetic_order": "none"}, "notes_on_the_results": {"notes": ["Without the coupling, neither edge is a threefold level that lies clear of the other bands, so no split-off energy is given.", "The remaining notes are on the crystal's structure and ground state.", "Its volume ends 7% smaller than in the measured structure from which it began. The calculation leaves out thermal and zero-point expansion."]}, "run_times": {"this_property": ["r²SCAN single point, 2 runs (72 atoms): 18 s (18 k-points) and 52 s (72 k-points) on 16 vCPUs (Intel Xeon).", "r²SCAN single point with band energies, 2 runs (72 atoms, 18 k-points): 26 s (bands at 44 k-points) and 36 s (bands at 77 k-points) on 16 vCPUs (Intel Xeon).", "r²SCAN+SOC single point with band energies (72 atoms, 18 k-points, with a search for the band edges over many further k-points): 49 s on 16 vCPUs (Intel Xeon).", "Together these used 48 vCPU-minutes."]}}